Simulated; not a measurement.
{"title": "CH₃F breaking its C–F bond, on bare ZrN(100)", "sort": "an etchant's dissociation", "process": "chemical etching, by neutral molecules or atoms in a vacuum, with no ions, light or solvent", "equation": "the surface + CH₃F(g) → CH₃ (on 1 Zr) + F (on 1 Zr)", "notation": "A star marks an atom that is bound to the rest of the solid, a dot a dangling bond, and (g) one molecule or atom in the gas.", "surface": "bare ZrN(100).", "molecules": ["CH₃F, fluoromethane"], "series": [{"series": "A molecule breaks one of its bonds on a bare surface (the surface: bare ZrN(100))", "what_changes": "the etchant", "here": "CH₃F"}, {"series": "A molecule breaks one of its bonds on a bare surface (the etchant: CH₃F)", "what_changes": "the surface and its site", "here": "bare ZrN(100)"}], "method": {"slab": "The slab was cut from the bulk crystal, with 4 atomic layers. The lowest 2 are held at the bulk's places. For this record DFT relaxed all but the 52 held atoms of the slab's 104 (Zr₅₂N₅₂), in a periodic cell of 11.67 by 11.67 Å at 90° (1.36 nm²) that is 27.5 Å high.", "dft": "Plane-wave PAW DFT, with a cutoff of 570 eV (around which the plane waves fade out), a 3×3 mesh of k-points centred on Γ, Gaussian smearing of 0.2 eV and a dipole correction. Each gas is one molecule in a box, at the same cutoff. Structures were converged on r²SCAN+rVV10's own forces, to 0.03 eV/Å unless a doubt says otherwise, by our optimiser, in which a learned potential only chooses the next point. Each energy is then a single point with a search for lower electronic states, magnetic ones included. The values in rev-vdW-DF2 and RPBE are such single points on r²SCAN+rVV10's structures, and not those methods' own minima or saddles. RPBE has no dispersion term, so can put a state that dispersion binds, as it does a large adsorbed molecule, far too high.", "search": "Paths were searched with the potential PET-MAD (PET-MAD-S 1.6, learned from r²SCAN without spin), with D3(BJ) added. From 3 choices of reacting atoms it relaxed 100 poses with the bonds half made, tried to climb from 17 of them to saddles, and drove the bonds from 10 other starts, and found 18 paths, repeats included. The choices were of these sorts: with only F drawn to Zr; with F drawn to Zr and C to N; with F drawn to Zr and C to Zr. 4 of the lowest paths were then tried in DFT. The record gives one that runs downhill from the gas if there is one, and otherwise the lowest, preferring those without side reactions. Each saddle has a negative curvature in DFT, and was followed down on both sides. A lower path, or another reaction altogether, may exist. Any barrier between the gas and the path's start wasn't searched for in DFT. Beside those counts, a second search from 36 new starts, with another learned potential, offered DFT no further path. The lowest product was sought from poses of the whole gas, and then by 369 relaxations in another learned potential, with the fragments set down at random sites or as in like cases' products. DFT relaxed 4 of the forms that those searches gave. The times that are listed leave out those searches' runs on the potentials.", "zero_point_terms": "They are harmonic, from the vibrations of 15 atoms at and around the reacting bonds, with all the others held.", "warnings": "The optimiser's points go through the program's interface for dynamics, which can warn of a trajectory's energy whenever the search jumps to an unrelated structure. A real change of electronic state at a given structure shows against its single point, and is then listed as a doubt."}, "known_errors": ["This sort of step hasn't been checked against measurements. Where 17 saddles from the same search were set against experiments, mostly for small molecules on silicon and metals, r²SCAN+rVV10's energy from the gas was off by 0.38 eV on average (70% of their mean size), and too low in 16. In a related check of 14 measured bonds of H, O, Cl and I atoms to metals, r²SCAN+rVV10 overbound by a mean 12% (28% in the four with a halogen), where RPBE erred by 5%.", "In a random 44 steps with a whole barrier, a harder search from another seed moved that by a mean 0.04 eV (3%), and lowered no highest saddle by over 0.05 eV, but in two it found only a barrier 0.3 or 0.5 eV (5 or 48%) higher. Of eight with a partial or stray path, it lowered one by 1.05 eV (75% of those barriers' mean). Of 11 with no barrier, it gave a saddle in one. ", "Energies are electronic ones, extrapolated to no smearing, with no zero-point, thermal or entropy terms and no spin–orbit coupling. They hold for this slab and coverage, and the slab's size wasn't varied for this case."], "reacting_bonds": {"mechanism_searched": "One C–F bond parts. The halves were drawn towards open atoms of the surface, but are free to end anywhere, or to part further.", "site_and_mechanism": "with F drawn to Zr and C to Zr", "bonds_to_break": ["F109–C105"], "pairs_that_the_search_drew_together": ["Zr79–F109", "Zr80–C105"]}, "outcome": "One saddle was found on the path. The lowest product found with no other bond of the gas parted is another form of CH₃ (on 1 Zr) + F (on 1 Zr).", "values": [{"quantity": "barrier", "definition": "The energy of the saddle less that of the path's start.", "eV": {"r²SCAN+rVV10": 0.43, "rev-vdW-DF2": 0.39, "RPBE": 0.41}, "agreement": "The slab's 2 methods with dispersion span 0.04 eV, or 9% of r²SCAN+rVV10's value.", "zero_point_term_to_add_eV": {"r²SCAN+rVV10": -0.11}}, {"quantity": "saddle's energy from the gas", "definition": "The energy of the saddle less that of the reactants apart. It's negative where the saddle lies below the gas's level.", "eV": {"r²SCAN+rVV10": -0.13, "rev-vdW-DF2": -0.06, "RPBE": 0.43}, "agreement": "The slab's 2 methods with dispersion agree on the sign, and span 0.07 eV, or 54% of r²SCAN+rVV10's value. RPBE, without dispersion, has the opposite sign to r²SCAN+rVV10.", "zero_point_term_to_add_eV": {"r²SCAN+rVV10": -0.06}}, {"quantity": "reverse barrier", "definition": "The energy of the saddle less that of the path's end.", "eV": {"r²SCAN+rVV10": 3.42, "rev-vdW-DF2": 2.95, "RPBE": 3.11}, "agreement": "The slab's 2 methods with dispersion span 0.47 eV, or 14% of r²SCAN+rVV10's value.", "zero_point_term_to_add_eV": {"r²SCAN+rVV10": 0.04}}, {"quantity": "adsorption energy", "definition": "The energy of the path's start less that of the reactants apart. It's negative where the gas binds, before it reacts. Only places near the reacting sites were searched.", "eV": {"r²SCAN+rVV10": -0.56, "rev-vdW-DF2": -0.45, "RPBE": 0.01}, "agreement": "The slab's 2 methods with dispersion agree on the sign, and span 0.11 eV, or 20% of r²SCAN+rVV10's value.", "zero_point_term_to_add_eV": {"r²SCAN+rVV10": 0.04}}, {"quantity": "reaction energy", "definition": "The energy of the path's end less that of the reactants apart. It's negative where the step releases energy. The product is the minimum in which this path ends, and may not be the lowest.", "eV": {"r²SCAN+rVV10": -3.54, "rev-vdW-DF2": -3.01, "RPBE": -2.69}, "agreement": "The slab's 2 methods with dispersion agree on the sign, and span 0.53 eV, or 15% of r²SCAN+rVV10's value. RPBE, without dispersion, has the same sign as r²SCAN+rVV10.", "zero_point_term_to_add_eV": {"r²SCAN+rVV10": -0.1}}, {"quantity": "reaction energy to the lowest product found", "definition": "The energy of the same bond's splitting, to the lowest product of a separate search over sites and conformers, which a learned potential proposed and DFT relaxed. No path to that product was calculated. This case's series take this value. In it C105 is bonded to H107, H106, H108 and Zr82; F109 is bonded to Zr79.", "eV": {"r²SCAN+rVV10": -3.6, "rev-vdW-DF2": -3.07, "RPBE": -2.78}, "agreement": "The slab's 2 methods with dispersion agree on the sign, and span 0.53 eV, or 15% of r²SCAN+rVV10's value. RPBE, without dispersion, has the same sign as r²SCAN+rVV10."}], "rate_constants": {"about": "log₁₀ of rates in s⁻¹ over one saddle at one site, by harmonic transition-state theory. Each takes its method's energies, and r²SCAN+rVV10's quantum vibrations of the atoms that the zero-point terms cover, with those under 50 cm⁻¹ raised to that. The spread is that of the methods with dispersion. It isn't the whole error, since tunnelling, other paths, anharmonic motion and the other atoms' entropy are left out. None is given where a barrier is too low for the theory, or from a molecule that the method binds by under 3kT. They haven't been checked against measurements, and aren't rates of growth or etching.", "tables": [{"of": "From the gas over the saddle. It's for a free site and an ideal gas at 1 Torr, and holds while adsorbed molecules mostly desorb again. None is given where they would mostly fill the site.", "rates": [{"celsius": 25, "log10_per_second": {"r²SCAN+rVV10": null, "rev-vdW-DF2": 4.3, "RPBE": -3.9}}, {"celsius": 250, "log10_per_second": {"r²SCAN+rVV10": 4.5, "rev-vdW-DF2": 3.8, "RPBE": -0.8}, "spread_in_decades": 0.7}, {"celsius": 600, "log10_per_second": {"r²SCAN+rVV10": 4.3, "rev-vdW-DF2": 3.8, "RPBE": 1.1}, "spread_in_decades": 0.5}]}, {"of": "From the path's start over the saddle. The molecule can desorb instead, so this doesn't rank gases by how readily they react.", "rates": [{"celsius": 25, "log10_per_second": {"r²SCAN+rVV10": 7.2, "rev-vdW-DF2": 7.8, "RPBE": null}, "spread_in_decades": 0.6}, {"celsius": 250, "log10_per_second": {"r²SCAN+rVV10": 9.8, "rev-vdW-DF2": 10.2, "RPBE": null}, "spread_in_decades": 0.4}, {"celsius": 600, "log10_per_second": {"r²SCAN+rVV10": 11.3, "rev-vdW-DF2": 11.5, "RPBE": null}, "spread_in_decades": 0.2}]}, {"of": "Backwards from the path's end over the saddle.", "rates": [{"celsius": 25, "log10_per_second": {"r²SCAN+rVV10": -45.8, "rev-vdW-DF2": -37.9, "RPBE": -40.6}, "spread_in_decades": 7.9}, {"celsius": 250, "log10_per_second": {"r²SCAN+rVV10": -20.6, "rev-vdW-DF2": -16.2, "RPBE": -17.7}, "spread_in_decades": 4.4}, {"celsius": 600, "log10_per_second": {"r²SCAN+rVV10": -7.3, "rev-vdW-DF2": -4.6, "RPBE": -5.5}, "spread_in_decades": 2.7}]}]}, "states": {"about": "All of these are r²SCAN+rVV10's, unless a key names another method. An atom's number is its place in the cell, and a bonded neighbour is any atom within about 1.3 times the sum of the covalent radii, which at a saddle can be a mere contact. Energies count from the surface before the step, with any arriving gas far away. An imaginary wavenumber is from DFT's curvature along a direction that the optimiser's model gave, so its size is a lower limit. Stiff vibrations are the harmonic ones above 1300 cm⁻¹, of the atoms around the reacting bonds alone. Atoms' moments are Hirshfeld's. Where a molecule has no bound empty level, its LUMO is a state of its box. A d band's centre is taken from 10 eV below the Fermi level to 5 eV above. The dipole is the whole cell's, and is positive where its positive end is on top.", "in_order": [{"state": "the surface before the step", "is": "a minimum", "bonded_neighbours_Å": {"Zr79": "N66 2.17, N92 2.29, N104 2.29, N102 2.29, N101 2.29", "Zr80": "N67 2.17, N92 2.29, N102 2.29, N93 2.29, N94 2.29"}, "bader_charges_e": {"Zr79": 1.99, "Zr80": 1.99}, "work_function_eV": 2.3, "d_band_centres_from_the_fermi_level_eV": {"Zr79": 0.78, "Zr80": 0.78}, "dipole_e_Å": 0.32}, {"state": "the arriving gas", "is": "a molecule of CH₃F", "lengths_Å": {"F109–C105": 1.39}, "stiff_vibrations_per_cm": [1481, 1491, 1491, 3025, 3110, 3112], "bonded_neighbours_Å": {"C105": "H107 1.09, H108 1.09, H106 1.09, F109 1.39", "F109": "C105 1.39"}, "bader_charges_e": {"C105": 0.62, "F109": -0.67}, "homo_lumo_gap_eV": {"r²SCAN+rVV10": 8.36}}, {"state": "the path's start", "is": "a minimum", "energy_eV": -0.56, "lengths_Å": {"F109–C105": 1.42, "Zr79–F109": 2.43, "Zr80–C105": 3.77}, "stiff_vibrations_per_cm": [1458, 1468, 1490, 3030, 3126, 3146], "bonded_neighbours_Å": {"Zr79": "N66 2.21, N101 2.29, N104 2.29, N102 2.30, N92 2.30, F109 2.43", "Zr80": "N67 2.17, N94 2.29, N93 2.29, N92 2.30, N102 2.30", "C105": "H107 1.09, H106 1.09, H108 1.09, F109 1.42", "F109": "C105 1.42, Zr79 2.43"}, "bader_charges_e": {"Zr79": 2.07, "Zr80": 1.97, "C105": 0.52, "F109": -0.7, "sum over the atoms from the gas": -0.05}, "work_function_eV": 1.99, "dipole_e_Å": 0.54}, {"state": "the saddle", "is": "a saddle", "energy_eV": -0.13, "lengths_Å": {"F109–C105": 1.69, "Zr79–F109": 2.22, "Zr80–C105": 3.59}, "imaginary_wavenumber_per_cm": 829, "stiff_vibrations_per_cm": [1424, 1437, 3066, 3227, 3244], "bonded_neighbours_Å": {"Zr79": "F109 2.22, N66 2.25, N102 2.30, N92 2.30, N101 2.30, N104 2.30", "Zr80": "N67 2.17, N94 2.29, N93 2.29, N92 2.30, N102 2.30", "C105": "H107 1.08, H106 1.08, H108 1.08, F109 1.69", "F109": "C105 1.69, Zr79 2.22"}, "bader_charges_e": {"Zr79": 2.16, "Zr80": 1.99, "C105": 0.17, "F109": -0.66, "sum over the atoms from the gas": -0.35}, "moments_muB": {"cell": 0.48, "Zr79": 0.03, "Zr80": 0.02, "C105": 0.21, "F109": 0.06}, "work_function_eV": 2.31, "dipole_e_Å": 0.31}, {"state": "the path's end", "is": "a minimum", "energy_eV": -3.54, "lengths_Å": {"F109–C105": 3.48, "Zr79–F109": 1.96, "Zr80–C105": 2.29}, "stiff_vibrations_per_cm": [1429, 1429, 2963, 3029, 3053], "bonded_neighbours_Å": {"Zr79": "F109 1.96, N104 2.30, N101 2.30, N102 2.30, N92 2.30, N66 2.40", "Zr80": "N93 2.29, N94 2.29, N92 2.30, N102 2.31, N67 2.45, C105 2.29", "C105": "H107 1.10, H106 1.10, H108 1.10, Zr80 2.29", "F109": "Zr79 1.96"}, "bader_charges_e": {"Zr79": 2.33, "Zr80": 2.22, "C105": -0.52, "F109": -0.75, "sum over the atoms from the gas": -1.38}, "work_function_eV": 3.11, "dipole_e_Å": -0.3}]}, "structures": {"about": "Positions in Å of the reacting groups and the atoms that hold them, with the vacuum along +z. The minima and saddles are r²SCAN+rVV10's. The slab is periodic in its plane, so two bonded atoms may be printed a cell apart.", "the path's start": "N66 9.87 8.98 10.60; N67 11.67 11.67 10.60; Zr79 9.87 8.97 12.81; Zr80 11.67 11.67 12.77; N92 12.12 9.43 12.93; N93 13.92 12.12 12.92; N94 11.22 13.92 12.92; N101 7.63 8.53 12.91; N102 9.43 11.22 12.93; N104 10.32 6.73 12.91; C105 10.56 10.02 15.97; H106 11.62 9.97 15.69; H107 10.41 9.80 17.02; H108 10.12 10.97 15.68; F109 9.89 9.00 15.24", "the saddle": "N66 9.87 8.98 10.63; N67 11.67 11.67 10.61; Zr79 9.87 8.97 12.89; Zr80 11.67 11.68 12.78; N92 12.12 9.43 12.90; N93 13.92 12.12 12.92; N94 11.22 13.91 12.92; N101 7.62 8.53 12.89; N102 9.42 11.22 12.90; N104 10.33 6.72 12.89; C105 10.71 10.23 15.92; H106 11.72 10.07 15.56; H107 10.53 9.98 16.95; H108 10.19 11.10 15.54; F109 9.89 9.00 15.11", "the path's end": "N66 9.87 8.98 10.67; N67 11.67 11.67 10.63; Zr79 9.87 8.97 13.07; Zr80 11.68 11.68 13.07; N92 12.12 9.43 12.86; N93 13.92 12.12 12.87; N94 11.22 13.92 12.87; N101 7.62 8.53 12.86; N102 9.43 11.22 12.86; N104 10.33 6.73 12.86; C105 11.72 11.74 15.36; H106 12.73 11.66 15.78; H107 11.14 10.90 15.76; H108 11.28 12.66 15.78; F109 9.80 8.86 15.02"}, "run_times": ["search for the step's paths with the learned potential PET-MAD and D3(BJ) (109 atoms): 1,954 s on 16 vCPUs (Intel Xeon).", "starts for a second search with the learned potential PET-MAD and D3(BJ) (109 atoms): 225 s on 8 vCPUs (AMD EPYC).", "searches for saddles and their ends with a learned potential, and not DFT (109 atoms): 201 s on one shared H100.", "r²SCAN+rVV10 relaxation, with the learned potential PET-MAD choosing the steps, 6 runs (104 to 109 atoms): 258 to 614 s each on 16 vCPUs (AMD EPYC, AMD EPYC 9755, Intel Xeon).", "r²SCAN+rVV10 single point, with a search for lower electronic states, 6 runs (104 to 109 atoms): 1,597 to 5,284 s each on 16 vCPUs (AMD EPYC, AMD EPYC 9755, Intel Xeon, Intel Xeon 6975P-C).", "r²SCAN+rVV10 relaxation of a molecule in the DFT code, with the learned potential PET-MAD choosing the steps (5 atoms): 12 s on 8 vCPUs (AMD EPYC).", "r²SCAN+rVV10 single point of a molecule in the DFT code, with a search for lower electronic states (5 atoms): 22 s on 8 vCPUs (AMD EPYC).", "r²SCAN+rVV10 search for saddles and their ends in the DFT code, with the learned potential PET-MAD choosing the steps (109 atoms): 8,018 s on 16 vCPUs (Intel Xeon).", "r²SCAN+rVV10 search for saddles and their ends in the DFT code, with the learned potential PET-MAD choosing the steps (109 atoms): 7,527 s on 32 vCPUs (AMD EPYC).", "r²SCAN+rVV10 single point, with a search for lower electronic states, 6 runs (109 atoms): 431 to 1,065 s each on 32 vCPUs (AMD EPYC, AMD EPYC 9755, Intel Xeon 6975P-C).", "a run of the DFT code that needed more memory, 3 runs (109 atoms): 1,061 to 2,336 s each on 16 vCPUs (AMD EPYC 9755).", "rev-vdW-DF2 single point, with a search for lower electronic states, 2 runs (104 to 109 atoms): 610 to 1,362 s each on 16 vCPUs (AMD EPYC 9755, Intel Xeon).", "RPBE single point, with a search for lower electronic states, 2 runs (104 to 109 atoms): 750 to 861 s each on 16 vCPUs (Intel Xeon, Intel Xeon 6975P-C).", "rev-vdW-DF2 single point of a molecule in the DFT code, with a search for lower electronic states (5 atoms): 15 s on 8 vCPUs (AMD EPYC).", "RPBE single point of a molecule in the DFT code, with a search for lower electronic states (5 atoms): 9 s on 8 vCPUs (AMD EPYC).", "rev-vdW-DF2 single points on 3 structures in the DFT code, with a search for lower electronic states (109 atoms): 1,162 s on 32 vCPUs (AMD EPYC).", "RPBE single points on 3 structures in the DFT code, with a search for lower electronic states (109 atoms): 1,618 s on 32 vCPUs (Intel Xeon).", "r²SCAN+rVV10 force constants by finite differences in the DFT code, 3 runs (104 to 109 atoms): 2,339 to 6,129 s each on 16 vCPUs (AMD EPYC, Intel Xeon).", "r²SCAN+rVV10 force constants by finite differences in the DFT code (5 atoms): 70 s on 8 vCPUs (AMD EPYC).", "r²SCAN+rVV10 force constants by finite differences in the DFT code (109 atoms): 5,593 s on 32 vCPUs (AMD EPYC)."]}